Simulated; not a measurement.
{"formula": "YAuTe2", "space_group": "R3m", "property": "refractive index and optical absorption", "method": {"name": "r²SCAN+rVV10 by independent particles, moved to HSE06's gap, without excitons, local fields, phonons or spin–orbit coupling", "program": "dft", "known_error": "In our tests on 54 crystals with direct gaps over 1.2 eV, it missed the refractive index measured below the gap by 3% on average, while Abbe numbers were about a quarter too high, and absorption near the edge was often only half the measured."}, "notes": ["Local fields would lower the index and the absorption most for light polarised perpendicular to its layers. In our tests on four layered semiconductors, that index less the one within the layers was 0.2 to 0.6 too high, so a large birefringence may be half the real one, and a small one many times too small or of the wrong sign. If p, d or f levels of Au and Te form a band edge, spin–orbit coupling mixes them, which can brighten a weak or forbidden transition, though not one that parity forbids.", "The onsets share the error of HSE06's gap. In our tests on 150 semiconductors to which it gave 1 to 4 eV, HSE06 missed the measured gap by 0.3 eV on average, and was up to about 1 eV too narrow in ionic ones.", "The remaining notes are on the crystal's structure and ground state.", "Without spin–orbit coupling, a narrow gap in r²SCAN+rVV10 of a compound of Sb, Te, Hg or Tl can be too wide as well as too narrow.", "With spin–orbit coupling a gap in r²SCAN+rVV10 is usually too narrow, so it needn't be nearer the real one than the gap without."], "caution": "Some of these results are doubtful; see the notes after them.", "structure": {"cell": {"a": 4.527, "c": 20.987}, "sites": [["Y", "3a", 0, 0, 0], ["Au", "3a", 0, 0, 0.4032], ["Te", "3a", 0, 0, 0.26], ["Te", "3a", 0, 0, 0.7781]], "relaxed_in": "r²SCAN+rVV10", "starting_structure": "a calculated one from the Alexandria database"}, "values": {"refractive_index_at_long_wavelengths": 3.24, "electronic_permittivity": 10.5, "refractive_index_at_589_nm": 3.98, "refractive_index_at_589_nm_by_polarisation": {"across c": 3.79, "along c": 4.34}, "birefringence_at_long_wavelengths": 0.209, "birefringence_at_589_nm": 0.544, "abbe_number": null, "onset_of_direct_absorption_at_1_per_μm_eV": 1.19, "onset_above_band_gap_eV": 0.18, "onset_of_direct_absorption_at_10_per_μm_eV": 2.0, "direct_absorption_at_589_nm_per_μm": 16, "efficiency_of_an_ideal_solar_cell_0.5_μm_thick_by_direct_absorption_percent": 26.1}, "ground_state": {"method": "r²SCAN+rVV10", "program": "dft", "energy_above_hull_meV_per_atom": 76, "magnetic_order": "none"}, "notes_on_the_results": {"notes": ["Every transition is moved up by 0.37 eV, which makes the least direct gap 1.16 eV, as in HSE06. The band gap in HSE06 is 1.01 eV, and without phonons nothing is absorbed between the two.", "The transition across r²SCAN+rVV10's least direct gap, at Γ, is weak: its Kane energy 2|p|²/m is 0.98 eV, as a mean over polarisations (0.00 across c and 3.0 along c). The first transition at that point whose mean Kane energy is 1 eV or more lies 0.13 eV higher.", "The polarisations' onsets lie close together: their spread, from where one reaches 1 per μm to where all do, is 0.06 eV.", "Up to 8 eV, the mean ε₂, smoothed by 0.1 eV, has peaks of 15 at 3.4 eV and 9.2 at 5.7 eV.", "Light of 589 nm lies above the direct gap, so the index there is the real part of a complex one, which we haven't tested and which can change fast with the wavelength. The mean index rises by 0.2308 from 656 to 486 nm, for an Abbe number of 12.9, which doesn't count, since the crystal absorbs at or near those wavelengths.", "Sunlight (AM1.5G) offers 47.7 mA/cm² above the band gap of 1.01 eV, of which a film 500 nm thick on a mirror, with no reflection at its front, absorbs 39.6 by direct transitions. With only the radiative loss of a perfect absorber with that gap, a film's efficiency would be 26.1%.", "Spin–orbit coupling, which is left out, narrows the least direct gap by 0.18 eV, and may move the onsets by as much.", "The remaining notes are on the crystal's structure and ground state.", "Another structure of this formula, one from Alexandria in space group Cm, lies 33 meV per atom below the crystal."]}, "run_times": {"this_property": ["HSE06 single point with band energies (4 atoms, 108 k-points, bands at 2 k-points): 15 s on 16 vCPUs (AMD EPYC).", "r²SCAN+rVV10 single point with independent-particle optics (4 atoms, 256 k-points, 59 bands, k·p interpolation between the k-points): 53 s on 4 vCPUs (Intel Xeon).", "r²SCAN+rVV10 single point with independent-particle optics (4 atoms, 256 k-points, 1 k-point for the optics, 13 empty bands): 29 s on 4 vCPUs (Intel Xeon).", "Together these used 9.5 vCPU-minutes."]}}